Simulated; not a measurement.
{"property": "formation energy and charge levels of a defect in a 2D semiconductor or insulator", "host": "monolayer WS₂ (2H) under 2% biaxial compression", "formula": "WS2", "defect": "Ru on a site of W", "symbol": "Ru_W", "series": ["Atoms on a site of W, in monolayer WS₂ under 2% biaxial compression, with what is put in changing", "Ru_W in monolayer WS₂, with the biaxial strain changing"], "method": "Plane-wave PAW DFT in our DFT code, on a free-standing monolayer that repeats only in its plane, with no symmetry and no vibrations. r²SCAN+rVV10 made 88 rough relaxations in a cell of 48 sites at one k-point, from different sites, remade bonds, random moves and net spins, and from the lowest neutral shapes among 120 relaxations in a learned potential. The search had no starts from the learned potential PET-MAD. In 3,051 other cases its starts gave a neutral form over 0.1 eV (4% of a typical gap) below the other first starts' in 1.0%, and such a form of another defect in 2.4%. That test covered only neutral states. r²SCAN+rVV10 relaxed the lowest few at each charge in the main cell of 108 sites at Γ, and HSE06, which has no dispersion here, relaxed the lowest few of those, and each charge's shape at the next. r²SCAN+rVV10 also tried HSE06's lowest. rev-vdW-DF2 relaxed only r²SCAN+rVV10's lowest, or failing that HSE06's. Each of these three functionals has its own lattice, which is strained and held. Forces were brought under 0.025 eV/Å. The charges from −2 to +2 were tried. The screened hybrid is a single point on HSE06's structure. It is r²SCAN with a share of exact exchange that follows the sheet's calculated screening, from 7% at short range to 100% at long range. Spin–orbit coupling is only in the values that name it, which are single points with any moment along the normal. Each listed charge's lowest state in the main cell was tested by our DFT code's search for lower electronic states. A charged cell is corrected to a lone defect by our own form of the dielectric-slab correction (after Komsa and others, Phys. Rev. X 4, 031044), with r²SCAN+rVV10's static polarisabilities and the far atoms' potentials.", "lab_check_and_known_error": "This kind missed its lab check for levels, sites and ionisation energies, and passed it for the type of doping. The levels were measured by tunnelling in Mo and W dichalcogenides on substrates, while these sheets are free, and are themselves uncertain by 0.1 to 0.35 eV. With spin–orbit shifts added, HSE06's one-electron levels missed 21 measured depths by 0.30 eV on average (14% of the gap, against a mark of 10%), mostly by being shallower, and ordered 87% of clearly different pairs rightly. Its charge transition levels missed 12 by 0.29 eV (15%), the screened hybrid's by 0.27 (14%), and both ordered only 55% rightly. HSE06 had the measured type of doping in 24 of 26 cases, and the site, shape or spin in 10 of 14, some of them measured on thicker crystals, and two hosts' ionisation energies missed by 3% on average. Before doubtful measurements were set aside those were 25 of 29, 10 of 15 and, for three hosts, 6%. No formation energy was checked against a measurement. In r²SCAN+rVV10, and mostly in Mo and W dichalcogenides, a cell about twice as large moved formation energies and levels by 0.02 eV on average (under 1% of the mean energy or gap), though a shallow carrier's can move by 0.2. In that functional VASP repeated 49 formation energies to 0.02 eV on average (0.7% of their mean size), and 99 levels to under 0.01 eV (0.3% of the gap). In 59 cases from across this kind, a search with three times the starts found an HSE06 state that was over 0.1 eV lower (4% of a typical gap) at 10 of 195 charges, by up to 0.85 eV, though at none in a Mo or W dichalcogenide.", "definitions": "A defect counts as named while its guests stay near their sites and no other atom leaves its own by most of a bond. Other defects of the same atoms, such as swaps, weren't searched in full. Charge transition levels are thermodynamic, between the lowest shapes and spins found at each charge, and include the weakly screened energy of charging a sheet in vacuum. Of the band gaps, only the screened hybrid's and G₀W₀'s have that energy too, so a level just beyond another method's edge (a negative depth) can be inside a free sheet's gap. The screened hybrid's depths can be a few tenths of an eV too large, as its gap is mostly wider than G₀W₀'s and lacks spin–orbit coupling. A substrate or a dielectric would narrow the gap, and make donors and acceptors shallower. A carrier spreads over the cell if its mean weight on the outer half of the atoms is over 60% of that on all. A charge that is only such a carrier isn't counted, and a method that doesn't hold a charge has no value for its levels. A defect that is positive at mid-gap acts as a donor, and one that is negative as an acceptor, while a neutral one may still be a deep trap. There two charges are given where a level lies within 0.1 eV, and a neutral defect's spread carrier counts as given up. The screening length is 2π times the in-plane polarisability. One-electron levels are Kohn–Sham eigenvalues above that method's valence band, aligned by the far atoms with no charge correction. They're among the ten bands on either side of the last filled one, less those that spread over the cell. Without spin or spin–orbit coupling each holds two electrons. HSE06's solid reservoirs have r²SCAN+rVV10's cells, which are scaled to its own minimum unless they hold layers, chains or molecules. In a limit that is rich in one of the host's elements, the monolayer sets the other's, and no further compound is considered. A method in which the monolayer is unstable against its elements has no such limits. Heights count from the bent sheet, and nearest atoms are in Å from the defect's middle, with z along the normal. Moments are Hirshfeld's. A small v is a vacancy.", "notes": ["HSE06 suits metals poorly, so its formation energies that rest on metallic Ru are less sure, though the levels don't rest on that. In HSE06, r²SCAN+rVV10 and rev-vdW-DF2 that metal has a cohesion of about 5.3, 6.7 and 7.2 eV an atom.", "In HSE06 the level to the charge -2 lies well inside the conduction band, and isn't listed."], "host_values": {"lattice_constants_Å": {"HSE06": [3.096], "r²SCAN+rVV10": [3.107], "rev-vdW-DF2": [3.11]}, "bonds_in_HSE06_Å": {"W–S": [2.39]}, "band_gap_eV": {"HSE06": 2.55, "screened hybrid": 3.12, "r²SCAN+rVV10": 2.11, "rev-vdW-DF2": 1.87, "r²SCAN+rVV10 with spin–orbit coupling": 1.76}, "valence_band_from_the_vacuum_eV": {"HSE06": -6.03, "screened hybrid": -6.36, "r²SCAN+rVV10": -5.87, "rev-vdW-DF2": -5.84, "r²SCAN+rVV10 with spin–orbit coupling": -5.65}, "static_screening_length_in_r²SCAN+rVV10_Å": 36.9, "formation_energy_eV_per_formula_unit": {"HSE06": -2.7, "r²SCAN+rVV10": -2.5, "rev-vdW-DF2": -2.45}}, "formation_energy_when_neutral_eV": {"from hcp Ru and bcc W": {"HSE06": 2.83, "r²SCAN+rVV10": 2.97, "rev-vdW-DF2": 2.89}, "on the two limits": "They are lower bounds, since a guest's own compounds with the host's elements may form first, which can raise them by several eV.", "W-rich, with Ru from hcp Ru": {"HSE06": 2.83, "r²SCAN+rVV10": 2.97, "rev-vdW-DF2": 2.89}, "S-rich, with Ru from hcp Ru": {"HSE06": 0.13, "r²SCAN+rVV10": 0.46, "rev-vdW-DF2": 0.44}}, "charge_with_the_Fermi_level_at_mid_gap": {"HSE06": "0", "screened hybrid": "0", "r²SCAN+rVV10": "0", "rev-vdW-DF2": "0"}, "charges_stable_within_the_gap": {"HSE06": [1, 0, -1], "screened hybrid": [2, 1, 0, -1]}, "charge_transition_levels": [{"transition": "(+2/+1)", "from_the_vacuum_eV": {"HSE06": -6.08, "screened hybrid": -6.08, "r²SCAN+rVV10": -6.06, "rev-vdW-DF2": -6.1, "r²SCAN+rVV10 with spin–orbit coupling": -6.06}, "above_the_valence_band_eV": {"HSE06": -0.04, "screened hybrid": 0.28, "r²SCAN+rVV10": -0.2, "rev-vdW-DF2": -0.25, "r²SCAN+rVV10 with spin–orbit coupling": -0.41}, "below_the_conduction_band_eV": {"HSE06": 2.59, "screened hybrid": 2.84, "r²SCAN+rVV10": 2.31, "rev-vdW-DF2": 2.13, "r²SCAN+rVV10 with spin–orbit coupling": 2.17}}, {"transition": "(+1/0)", "from_the_vacuum_eV": {"HSE06": -5.16, "screened hybrid": -5.13, "r²SCAN+rVV10": -5.12, "rev-vdW-DF2": -5.23, "r²SCAN+rVV10 with spin–orbit coupling": -5.13}, "above_the_valence_band_eV": {"HSE06": 0.88, "screened hybrid": 1.23, "r²SCAN+rVV10": 0.74, "rev-vdW-DF2": 0.62, "r²SCAN+rVV10 with spin–orbit coupling": 0.53}, "below_the_conduction_band_eV": {"HSE06": 1.67, "screened hybrid": 1.89, "r²SCAN+rVV10": 1.37, "rev-vdW-DF2": 1.26, "r²SCAN+rVV10 with spin–orbit coupling": 1.24}}, {"transition": "(0/-1)", "from_the_vacuum_eV": {"HSE06": -3.76, "screened hybrid": -3.8, "r²SCAN+rVV10": -3.84, "rev-vdW-DF2": -3.93, "r²SCAN+rVV10 with spin–orbit coupling": -3.85}, "above_the_valence_band_eV": {"HSE06": 2.27, "screened hybrid": 2.56, "r²SCAN+rVV10": 2.02, "rev-vdW-DF2": 1.92, "r²SCAN+rVV10 with spin–orbit coupling": 1.8}, "below_the_conduction_band_eV": {"HSE06": 0.28, "screened hybrid": 0.56, "r²SCAN+rVV10": 0.08, "rev-vdW-DF2": -0.04, "r²SCAN+rVV10 with spin–orbit coupling": -0.04}}], "agreement_of_the_methods": "HSE06, r²SCAN+rVV10 and rev-vdW-DF2 agree on the sign of the formation energy from the elements, and span 0.14 eV, or 5% of the largest. HSE06, screened hybrid, r²SCAN+rVV10 and rev-vdW-DF2 agree on its charge at mid-gap. From the vacuum, the 4 functionals' (+2/+1) levels span 0.04 eV, or 2% of HSE06's gap. From the vacuum, the 4 functionals' (+1/0) levels span 0.11 eV, or 4% of HSE06's gap. From the vacuum, the 4 functionals' (0/-1) levels span 0.17 eV, or 7% of HSE06's gap.", "states": [{"charge": 2, "method": "HSE06", "net_spin_μB": 0, "structure": "One Ru lies on a site of W, with 6 S at 2.35 Å and 6 W at 3.10 Å.", "Bader_charges_e": ["Ru +0.49"], "one_electron_levels_in_the_gap_eV": {"HSE06": ["1.49: empty, 48% on W, 36% on S, 17% on Ru", "1.54 (×2): empty, 42% on S, 36% on W, 22% on Ru", "2.23 (×2): empty, 58% on S, 36% on Ru, 7% on W"], "r²SCAN+rVV10 with spin–orbit coupling": ["0.83 (×4): empty", "0.94 (×2): empty", "1.37 (×2): empty", "1.44 (×2): empty"]}, "charge_correction_eV": 3.22, "nearest_atoms": ["Ru 0.00 0.00 0.00", "S -1.53 -0.88 1.55", "S -1.53 -0.88 -1.55", "S 0.00 1.77 1.55", "S 0.00 1.77 -1.55", "S 1.53 -0.88 1.55", "S 1.53 -0.88 -1.55", "W 3.10 -0.01 0.00", "W 1.54 2.69 0.00", "W -3.10 -0.01 0.00", "W -1.56 -2.68 0.00", "W -1.54 2.69 0.00", "W 1.56 -2.68 0.00"]}, {"charge": 1, "method": "HSE06", "net_spin_μB": 1, "structure": "One Ru lies 0.14 Å sideways from a site of W, with 6 S at 2.32 (×2) and 2.37 (×4) Å and 6 W at 2.99 (×2), 3.08 (×2) and 3.26 (×2) Å.", "largest_moments_μB": ["Ru 0.25", "W 0.24", "W 0.24"], "Bader_charges_e": ["Ru +0.53"], "one_electron_levels_in_the_gap_eV": {"HSE06": ["0.65: up, filled, 44% on W, 39% on S, 16% on Ru", "1.82: up, empty, 43% on W, 38% on S, 19% on Ru", "1.97: up, empty, 43% on S, 36% on W, 21% on Ru", "2.33: up, empty, 57% on S, 36% on Ru, 7% on W", "1.70: down, empty, 44% on W, 38% on S, 18% on Ru", "1.87: down, empty, 41% on W, 38% on S, 20% on Ru", "2.04: down, empty, 44% on S, 34% on W, 21% on Ru", "2.45: down, empty, 57% on S, 35% on Ru, 8% on W"], "r²SCAN+rVV10 with spin–orbit coupling": ["0.55: filled", "1.06: empty", "1.13: empty", "1.19: empty", "1.29: empty", "1.36: empty", "1.47: empty", "1.61: empty"]}, "charge_correction_eV": 0.81, "nearest_atoms": ["Ru 0.00 0.00 0.00", "S 0.15 1.80 1.53", "S 1.63 -0.77 1.53", "S 0.15 1.80 -1.54", "S 1.63 -0.77 -1.54", "S -1.47 -0.85 -1.59", "S -1.47 -0.85 1.59", "W -2.99 0.04 0.00", "W -1.46 -2.61 0.00", "W -1.40 2.74 0.00", "W 1.67 -2.59 0.00", "W 3.26 0.10 0.00", "W 1.72 2.77 0.00"]}, {"charge": 0, "method": "HSE06", "net_spin_μB": 0, "structure": "One Ru lies 0.28 Å sideways from a site of W, with 6 S at 2.29 (×2) and 2.38 (×4) Å and 6 W at 2.89 (×2), 3.07 (×2) and 3.42 (×2) Å.", "Bader_charges_e": ["Ru +0.52"], "one_electron_levels_in_the_gap_eV": {"HSE06": ["0.83: filled, 49% on W, 37% on S, 13% on Ru", "2.12: empty, 42% on W, 38% on S, 19% on Ru", "2.35: empty, 47% on S, 40% on W, 13% on Ru"], "r²SCAN+rVV10 with spin–orbit coupling": ["0.74 (×2): filled", "1.42 (×2): empty", "1.63 (×2): empty", "1.69 (×2): empty"]}, "nearest_atoms": ["Ru 0.00 0.00 0.00", "S 1.72 -0.65 1.50", "S 0.30 1.81 1.50", "S 0.30 1.81 -1.50", "S 1.72 -0.65 -1.50", "S -1.41 -0.81 1.62", "S -1.41 -0.81 -1.62", "W -2.88 0.09 0.00", "W -1.36 -2.55 0.00", "W -1.27 2.79 0.00", "W 1.78 -2.49 0.00", "W 3.41 0.23 0.00", "W 1.90 2.84 0.00"], "next_states_found": [{"higher_by_eV": {"HSE06": 0.24}, "net_spin_μB": 2, "structure": "One Ru lies 0.13 Å sideways from a site of W, with 6 S at 2.34 (×4) and 2.38 (×2) Å and 6 W at 2.98 (×2), 3.15 (×2) and 3.23 (×2) Å."}, {"higher_by_eV": {"HSE06": 0.3}, "net_spin_μB": 0, "structure": "One Ru lies 0.14 Å sideways from a site of W, with 6 S at 2.34 (×4) and 2.38 (×2) Å and 6 W at 2.97 (×2), 3.14 (×2) and 3.24 (×2) Å. Its moments are opposed (a broken-symmetry state), so this isn't a true gap between multiplets."}]}, {"charge": -1, "method": "HSE06", "net_spin_μB": 1, "structure": "One Ru lies 0.27 Å sideways from a site of W, with 6 S at 2.32 (×2), 2.36 (×2) and 2.38 (×2) Å and 6 W at 2.86, 2.94, 3.03, 3.18, 3.37 and 3.41 Å.", "largest_moments_μB": ["Ru 0.30", "W 0.23", "S 0.07", "S 0.07", "W 0.05"], "Bader_charges_e": ["Ru +0.57"], "one_electron_levels_in_the_gap_eV": {"HSE06": ["1.08: up, filled, 45% on W, 38% on S, 17% on Ru", "1.62: up, filled, 44% on W, 38% on S, 19% on Ru", "1.14: down, filled, 45% on W, 37% on S, 18% on Ru", "2.44: down, empty, 44% on W, 42% on S, 14% on Ru"], "r²SCAN+rVV10 with spin–orbit coupling": ["0.96: filled", "1.02: filled", "1.37: filled", "1.68: empty"]}, "charge_correction_eV": 0.82, "nearest_atoms": ["Ru 0.00 0.00 0.00", "S 1.70 -0.73 1.49", "S 1.70 -0.73 -1.49", "S 0.30 1.78 1.52", "S 0.30 1.78 -1.52", "S -1.39 -0.88 1.64", "S -1.39 -0.88 -1.64", "W -2.86 0.04 0.00", "W -1.32 -2.63 0.00", "W -1.27 2.75 0.00", "W 1.81 -2.62 0.00", "W 3.41 0.14 0.00", "W 1.90 2.79 0.00"], "next_states_found": [{"higher_by_eV": {"HSE06": 0.04}, "net_spin_μB": 1, "structure": "One Ru lies 0.10 Å along the normal and 0.33 Å sideways from a site of W, with 6 S at 2.26 (×2), 2.35, 2.37, 2.51 and 2.66 Å and 6 W at 2.83, 2.87, 3.02, 3.11, 3.44 and 3.48 Å."}, {"higher_by_eV": {"HSE06": 0.22}, "net_spin_μB": 3, "structure": "One Ru lies 0.08 Å along the normal from a site of W, with 6 S at 2.31 (×3) and 2.45 (×3) Å and 6 W at 3.12 Å."}]}], "lowest_neutral_shapes_of_the_search": [{"method": "r²SCAN+rVV10, roughly, in the small cell", "above_the_lowest_eV": 0.0, "net_spin_μB": 0, "structure": "One Ru lies 0.27 Å sideways from a site of W, with 6 S at 2.31 (×2) and 2.39 (×4) Å and 6 W at 2.90 (×2), 3.09 (×2) and 3.42 (×2) Å."}, {"method": "r²SCAN+rVV10, roughly, in the small cell", "above_the_lowest_eV": 0.29, "net_spin_μB": 0, "structure": "One Ru lies 0.21 Å along the normal and 0.14 Å sideways from a site of W, with 5 S at 2.30 (×3) and 2.37 (×2) Å and 6 W at 2.99 (×2), 3.12 (×2) and 3.22 (×2) Å. From it, that site's other neighbours are 1 S at 3.02 Å."}], "run_times": ["r²SCAN+rVV10 single point in our DFT code (48 atoms): 15 s on 4 vCPUs (AMD EPYC).", "r²SCAN+rVV10 rough relaxations of the search, up to eight in turn, in our DFT code, 20 runs (48 atoms): 44 to 1,493 s each on 4 vCPUs (AMD EPYC 9755).", "relaxations with a learned potential, and not DFT (48 atoms): 8 s on one shared H100.", "r²SCAN+rVV10 single point in our DFT code, 7 runs (108 atoms): 39 to 112 s each on 16 vCPUs (AMD EPYC 9755, Intel Xeon).", "r²SCAN+rVV10 relaxation in our DFT code, 12 runs (108 atoms): 67 to 256 s each on 16 vCPUs (AMD EPYC 9755, Intel Xeon 6975P-C).", "HSE06 single point in our DFT code (108 atoms): 9 s on one H200.", "HSE06 relaxation in our DFT code, 18 runs (108 atoms): 12 to 30 s each on one H100.", "HSE06 search for a lower electronic state in our DFT code, 6 runs (108 atoms): 30 to 90 s each on one H100.", "r²SCAN+rVV10 search for a lower electronic state in our DFT code, 7 runs (108 atoms): 311 to 724 s each on 16 vCPUs (AMD EPYC 9755).", "screened hybrid single point in our DFT code (108 atoms): 482 s on 16 vCPUs (AMD EPYC).", "screened hybrid single point with a search for a lower electronic state in our DFT code, 5 runs (108 atoms): 32 to 83 s each on one H100.", "rev-vdW-DF2 single point in our DFT code (108 atoms): 51 s on 16 vCPUs (AMD EPYC 9755).", "rev-vdW-DF2 relaxation with a search for a lower electronic state in our DFT code, 5 runs (108 atoms): 68 to 295 s each on 16 vCPUs (AMD EPYC 9755).", "r²SCAN+rVV10 spin–orbit single point in our DFT code (108 atoms): 10 s on one H100.", "r²SCAN+rVV10 spin–orbit single point with a search for a lower electronic state in our DFT code, 5 runs (108 atoms): 16 to 39 s each on one H100."]}